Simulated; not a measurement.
{"formula": "AgInTeS", "space_group": "Cc", "property": "point defect", "of": {"defect": "Mn on In's site"}, "method": {"name": "HSE06 supercell at one k-point, with the atoms held where r²SCAN+rVV10 left them after a search in PBEsol, and corrected for its size", "program": "VASP 6.6.1, with our DFT code for the band gap and the permittivities, and pydefect 0.10.1 for the correction", "known_error": "Twelve levels of V to Ni in five semiconductors, none an oxide or halide, lay 0.2 eV too near the valence band on average and up to 0.75."}, "notes": ["Charges from +4 to −4 were calculated, in a supercell of 48 atoms whose images lie 11.4 Å apart. There, at one mean-value k-point, away from Γ, VASP relaxed 51 defect structures with PBEsol, and then, with r²SCAN+rVV10, the best at each charge that the defect held. A relaxation stops, often at its first step in the second functional, once it is predicted to gain under 4 meV more in the first or 8 meV in the second, and that gain is counted. One that runs out of steps may have up to 50 meV left. The size correction (after Kumagai and Oba) uses a static permittivity of 10.8 to 12.1 by axis.", "Where Mn has a partly filled d or f shell, its levels are less sure, since its structures and spins come from semilocal functionals, and a hybrid too can misplace such a shell.", "Only the nearest neighbours are listed, so longer bonds may be left out.", "The remaining notes are on the crystal's structure and ground state.", "r²SCAN+rVV10 puts Cu's and Ag's filled d levels too high, so such a compound's gap is typically 0.6 to 1.1 eV too narrow, and can close."], "caution": "Some of these results are doubtful; see the notes after them.", "structure": {"cell": {"a": 8.691, "b": 8.729, "c": 7.32, "beta": 124.99}, "sites": [["Ag", "4a", 0, 0.1568, 0], ["In", "4a", 0.0345, 0.3861, 0.5001], ["Te", "4a", 0.1433, 0.1172, 0.7469], ["S", "4a", 0.1464, 0.3856, 0.2531]], "relaxed_in": "r²SCAN+rVV10", "starting_structure": "a calculated one from the Open Quantum Materials Database"}, "values": {"host_band_gap_eV": 1.15, "stable_charges": [0, -1], "transition_levels": [{"charges": "0/-1", "above_valence_band_eV": 0.18, "below_conduction_band_eV": 0.97}]}, "ground_state": {"method": "r²SCAN+rVV10", "program": "our DFT code", "energy_above_hull_meV_per_atom": 34, "magnetic_order": "none"}, "repeats": [{"of": "the study of a defect in HSE06", "report": ["Our DFT code repeated one HSE06 run for each charge that counts, on the structure that was picked from VASP's runs, with its own PAW files. Counting from the valence-band top, it has (0/−1) at 0.18 eV (0.18 eV). VASP's values are in brackets. The gap, the step from the supercell's k-point to the true valence-band top and the permittivity weren't repeated. Our DFT code's orbitals weren't examined, so VASP's runs decide which states count.", "VASP finds no donor level, and the states that our DFT code repeated give none."], "run_times": {"this_calculation": ["Our DFT code, HSE06 single point, 4 runs (48 atoms, 1 k-point): from 1.7 min to 7.4 min (spin-polarised, charged cell) on 16 vCPUs (Intel Xeon), summing to 18 min.", "pydefect, finite-size charge corrections, 2 runs: 2 s each on 4 vCPUs (Intel Xeon).", "Our DFT code, r²SCAN+rVV10 single point with band energies (8 atoms, 80 k-points, bands at 26 k-points): 20 s on 4 vCPUs (Intel Xeon).", "Together these used 4.9 vCPU-hours."]}}], "notes_on_the_results": {"notes": ["VASP then ran HSE06 on five of the defect's structures and on the perfect cell, with the atoms held. Those are the states that were stable in r²SCAN or might become so, with any other spin that lay lowest in PBEsol but that neither of the two could hold, and the hybrid hasn't tested any other charge. The valence-band top is the perfect cell's highest level, moved by r²SCAN's step from its k-point to the true top, and the gap of 1.2 eV is HSE06's by our DFT code. These values leave out spin–orbit coupling, which narrows the ground state's gap by 0.05 eV.", "As the Fermi level rises through the gap, the defect's charge goes from 0 to −1. (0/−1) lies 0.18 eV above the valence-band top and 0.97 eV below the conduction-band bottom. No positive state was found to be stable in the gap (though the crossing (+1/0) lies only 0.15 eV inside the valence band).", "Counting from the valence-band top, the study from r²SCAN+rVV10's energies, in the same gap, has (0/−1) at 0.45 eV. Not all of that study's levels are settled.", "At a charge of 0, with four unpaired electrons and 88% of the atoms' spin on one Mn, it has 2 S at 2.34 Å and 2 Te at 2.72 Å, where In had 2 S at 2.50 Å and 2 Te at 2.78 Å. At a charge of −1, with five unpaired electrons and 97% of the atoms' spin on one Mn, it has 2 S at 2.37 Å and 2 Te at 2.75 Å, where In had 2 S at 2.50 Å and 2 Te at 2.78 Å.", "In HSE06 some of the charge is in a band at a charge of +4 and −4, so those are left out."]}, "run_times": {"this_property": ["Our DFT code, r²SCAN single point, 2 runs (8 atoms): 7 s (45 k-points) and 15 s (180 k-points) on 4 vCPUs (AMD EPYC).", "Our DFT code, r²SCAN single point with band energies (8 atoms, 5×5×5 k-mesh, bands at 171 k-points): 21 s on 16 vCPUs (AMD EPYC).", "Our DFT code, r²SCAN single point with band energies (8 atoms, 5×5×5 k-mesh, bands at 5 k-points): 23 s on 4 vCPUs (AMD EPYC).", "Our DFT code, HSE06 single point with band energies (8 atoms, 75 k-points, bands at 1 k-point): 2.2 min on 16 vCPUs (AMD EPYC).", "Our DFT code, HSE06 single point (8 atoms, 75 k-points): 1.8 min on 16 vCPUs (AMD EPYC).", "Our DFT code, r²SCAN single point with band energies (8 atoms, 80 k-points, bands at 4 k-points): 12 s on 4 vCPUs (AMD EPYC).", "Our DFT code, r²SCAN DFPT Γ-point phonons, permittivity and Born charges with their ground state (8 atoms, 180 k-points, further k-points of its own for the field's response): 2.6 min on 16 vCPUs (AMD EPYC).", "pydefect, finite-size charge corrections, 59 runs: 2 to 3 s each on 4 vCPUs, summing to 2.1 min.", "Its runs, timed or not, include those on the perfect crystal, and the semilocal search for the defect's structures."]}}